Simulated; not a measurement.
{"material": "amorphous SiO₂/largely crystalline HfO₂ with an oxide layer of 75% V and 25% Sc", "family": "dipole layers between amorphous silica and largely crystalline hafnia", "design": {"dopant": "V", "codopant": "Sc", "share": 25}, "added_cations_1e14_per_cm2": {"Sc": 1.81, "V": 5.44}, "method": "Learned potentials made this structure. NEP89 quenched the two films, and PET-MAD relaxed them, and then, with every mass set to 25 u, melted the middle of the stack at 5000 K, held it at 3200 K for 4.5 ps, cooled it to 1400 K in 9 ps and then to 100 K, and relaxed it. r²SCAN at 500 eV (PAW, Γ point, dipole correction) then relaxed it for up to 12 steps, towards 0.12 eV/Å. Atoms tagged 0 stayed where the potentials put them, and those tagged 2 moved as one body. The undoped stacks' and crystalline oxides' values were calculated beforehand in the DFT code, with the same PAW files. A threshold shift is the vacuum step of a blank, which is the same stack with a layer of HfO₂, less this stack's.", "check_against_measurements": "This method missed its check: for six elements, differences between mean shifts were 0.32 V off, where 0.25 was allowed and predicting no change gives 0.44. That supports a large change's direction, and not its size. The other quantities are unchecked. Measured with Sc alone, in other stacks: −0.05 V for a whole film of its oxide, with fixed charge taken out (Adachi et al., ECS Transactions 11(4), 157, 2007). No measured shift was compared for V.", "limits": "There is no silicon channel, gate metal or fixed charge, and the layer was put at the interface by hand. The potentials have no explicit long-range electrostatics. PET-MAD's energies favour large dipoles more than r²SCAN's do, so it probably exaggerates differences between layers. The slab's free faces can set its gap. The melt's height is fixed by an assumed volume for each oxide, which the added thickness mostly repeats.", "note": "This is one small glass. Its step scatters from glass to glass by 0.6 to 1.2 V, depending on the layer, so only the mean of many is a prediction. A state's shares are as the DFT code divides it among the atoms, and another division would give other shares.", "zero_of_the_shifts": "The blank only adds HfO₂ to HfO₂, which should shift nothing, yet its vacuum step lies 0.26 ± 0.05 V from that of the stack with no layer, for an unknown cause. So the zero of these shifts is unsure by about that much, and those from the blank were mostly more negative than the measured ones. This layer's mean shift is negative from the blank and positive from the stack with no layer, so the calculation doesn't show which way it moves a threshold.", "threshold_shift_of_all_cells_V": {"mean": -0.127, "standard_error": 0.072, "cells": 121, "mean_from_the_stack_with_no_layer": 0.141}, "r2SCAN": {"vacuum_step_hafnia_less_silica_eV": -1.952, "slab_gap_eV": 2.886, "highest_filled_state_shares": {"O": 0.95, "Si": 0.03, "Hf": 0.01, "Sc": 0.0, "V": 0.01}, "lowest_empty_state_shares": {"O": 0.25, "Si": 0.01, "Hf": 0.01, "Sc": 0.03, "V": 0.7}, "threshold_shift_V": 0.359, "largest_force_left_eV_per_angstrom": 0.103, "dopants": {"Sc": {"effective_coordination_number": 5.21, "oxygen_bond_angstrom": 2.075, "share_of_its_oxygens_on_Si": 0.0, "share_of_its_oxygens_on_Hf": 0.78}, "V": {"effective_coordination_number": 3.75, "oxygen_bond_angstrom": 1.707, "share_of_its_oxygens_on_Si": 0.1, "share_of_its_oxygens_on_Hf": 0.57}}, "Si_O_Si_bridges": 46, "oxygens_on_one_Si": 4, "O_O_bonds": 0}, "structure_from_the_learned_potentials": {"cell_angstrom": [10.5, 10.5, 30.0], "elements": "O O O Si O O Si O O Si Si Si O O Si Si O Si O Si O Si Si Si O O Si O Si O O O Si Si O O Si O O Si O O Si O O O O O O O O O O Si O Si Si O O Si O O O O O O O O Si O O O O O O O Hf Hf Hf Hf Hf Hf O Hf O Hf O O O O Hf O Hf O O O Hf O O Hf O O O O O O Hf Hf O O O O Hf Hf O O O O O O O O O O Hf O O O O O Hf Hf Hf Hf O Hf O Hf O O O O O Hf O O O O O O O Sc V O O Sc V O O V O O O V O O V O V O", "tags": "10010000100000111011110111110010001010000100001011110011000110000111010121122221211111121222112222112211111121212121211121222121221122221212122111111111111111111111111111", "positions_angstrom": [[10.336, 9.752, 13.608], [1.394, 6.51, 7.528], [8.62, 4.161, 5.27], [0.49, 6.516, 11.102], [8.257, 10.079, 8.81], [5.277, 7.773, 5.742], [3.845, 8.242, 6.31], [9.301, 0.424, 6.709], [4.822, 8.312, 10.254], [4.896, 7.31, 9.021], [1.675, 0.043, 8.896], [8.517, 4.153, 8.398], [9.757, 8.275, 7.442], [2.667, 0.768, 7.859], [8.227, 10.199, 10.398], [7.032, 2.432, 11.166], [5.696, 2.434, 12.082], [6.628, 7.547, 6.596], [4.361, 5.952, 9.802], [3.126, 0.122, 11.755], [4.06, 2.188, 10.011], [7.202, 7.201, 12.998], [4.367, 3.67, 6.313], [5.6, 9.023, 11.456], [9.612, 9.638, 11.007], [9.908, 5.447, 11.663], [8.389, 5.036, 11.287], [0.487, 7.749, 12.188], [2.022, 5.938, 6.145], [6.277, 7.185, 8.163], [7.066, 9.219, 10.868], [3.202, 4.806, 6.179], [3.911, 0.792, 6.848], [8.727, 9.536, 7.36], [6.528, 2.67, 9.624], [3.847, 7.892, 7.914], [9.795, 8.874, 12.409], [3.892, 2.138, 5.89], [4.679, 3.568, 7.902], [0.535, 7.675, 8.248], [0.061, 2.708, 6.439], [8.021, 3.553, 11.777], [7.195, 4.681, 5.941], [7.486, 8.92, 6.528], [1.434, 8.998, 8.492], [0.747, 5.16, 5.428], [8.507, 8.101, 12.944], [3.81, 9.864, 6.068], [0.016, 7.086, 9.67], [7.926, 1.104, 11.102], [5.9, 8.157, 12.808], [3.104, 1.658, 12.323], [7.202, 4.192, 7.479], [10.064, 4.243, 6.09], [7.284, 6.082, 11.838], [3.53, 5.67, 11.19], [5.148, 2.332, 8.831], [7.341, 6.294, 5.88], [0.371, 0.977, 8.695], [4.159, 2.627, 11.576], [2.289, 0.067, 10.372], [2.702, 7.331, 5.556], [9.688, 4.899, 7.541], [8.979, 2.593, 8.515], [5.714, 4.137, 5.463], [1.95, 5.887, 10.941], [3.752, 4.168, 11.705], [8.265, 5.028, 9.692], [9.943, 1.676, 7.563], [2.564, 9.474, 12.679], [5.21, 1.019, 7.844], [4.748, 10.354, 11.676], [9.983, 0.898, 24.729], [6.713, 5.669, 17.171], [10.051, 1.892, 20.874], [1.234, 3.291, 22.714], [2.986, 4.708, 23.195], [1.234, 2.046, 24.301], [8.24, 7.29, 24.305], [9.932, 0.42, 19.405], [6.486, 4.709, 23.194], [8.396, 3.164, 20.651], [8.208, 6.892, 19.082], [8.252, 8.244, 20.607], [9.793, 3.815, 16.353], [3.305, 0.622, 19.408], [0.814, 8.597, 16.131], [8.245, 8.54, 22.722], [6.515, 4.217, 21.029], [1.236, 5.819, 22.914], [9.987, 9.954, 23.207], [1.237, 8.54, 22.721], [1.24, 2.959, 20.563], [4.532, 5.846, 15.32], [9.99, 8.587, 24.684], [2.985, 8.589, 24.677], [8.235, 2.043, 24.299], [2.983, 3.341, 24.67], [8.023, 1.536, 19.602], [6.537, 5.678, 19.289], [9.984, 3.339, 24.675], [4.734, 0.57, 22.911], [4.9, 7.106, 18.836], [3.645, 8.369, 14.9], [3.129, 7.216, 20.812], [1.357, 1.217, 19.261], [4.817, 8.291, 20.608], [1.498, 8.88, 14.204], [4.737, 5.823, 22.906], [7.171, 6.422, 14.422], [6.483, 3.34, 24.665], [4.782, 4.563, 19.1], [2.983, 9.957, 23.204], [6.635, 0.211, 19.147], [2.99, 6.146, 24.723], [8.328, 9.56, 19.045], [8.237, 0.567, 22.915], [10.037, 4.435, 21.048], [9.936, 7.098, 20.886], [2.961, 9.724, 20.936], [2.985, 0.9, 24.726], [6.016, 3.29, 16.429], [1.233, 0.568, 22.916], [4.732, 3.296, 22.711], [6.485, 9.958, 23.203], [6.518, 9.644, 21.021], [6.487, 6.146, 24.722], [8.229, 4.389, 19.103], [8.241, 3.291, 22.713], [8.238, 5.82, 22.911], [1.222, 8.123, 20.672], [4.615, 3.283, 20.618], [4.734, 2.046, 24.295], [4.738, 7.293, 24.301], [9.986, 6.144, 24.727], [9.987, 4.706, 23.199], [1.91, 6.682, 14.269], [1.237, 7.291, 24.306], [2.865, 4.48, 20.929], [6.488, 8.588, 24.675], [1.268, 6.491, 19.387], [4.736, 8.545, 22.719], [6.483, 0.9, 24.724], [9.865, 5.708, 19.291], [3.888, 2.098, 17.902], [3.015, 2.013, 20.872], [10.286, 6.566, 17.394], [10.03, 9.644, 21.082], [4.779, 9.6, 18.985], [9.793, 1.441, 17.603], [3.931, 6.576, 12.495], [3.211, 5.92, 19.27], [0.972, 7.738, 17.548], [1.924, 0.229, 14.954], [2.682, 7.2, 17.46], [4.201, 8.516, 17.276], [2.687, 1.052, 16.144], [6.461, 7.051, 20.866], [2.96, 10.258, 17.342], [5.212, 1.966, 16.75], [0.608, 3.865, 18.762], [5.285, 1.503, 19.987], [5.922, 8.031, 16.314], [0.167, 2.872, 17.268], [1.66, 2.434, 16.38], [6.253, 0.655, 17.231], [3.551, 6.827, 14.217], [0.716, 9.003, 18.846], [6.152, 6.449, 15.848], [4.189, 1.466, 15.353]]}, "structure_after_r2SCAN": {"cell_angstrom": [10.5, 10.5, 30.0], "elements": "O O O Si O O Si O O Si Si Si O O Si Si O Si O Si O Si Si Si O O Si O Si O O O Si Si O O Si O O Si O O Si O O O O O O O O O O Si O Si Si O O Si O O O O O O O O Si O O O O O O O Hf Hf Hf Hf Hf Hf O Hf O Hf O O O O Hf O Hf O O O Hf O O Hf O O O O O O Hf Hf O O O O Hf Hf O O O O O O O O O O Hf O O O O O Hf Hf Hf Hf O Hf O Hf O O O O O Hf O O O O O O O Sc V O O Sc V O O V O O O V O O V O V O", "tags": "10010000100000111011110111110010001010000100001011110011000110000111010121122221211111121222112222112211111121212121211121222121221122221212122111111111111111111111111111", "positions_angstrom": [[10.357, 9.597, 13.767], [1.394, 6.51, 7.528], [8.62, 4.161, 5.27], [0.496, 6.466, 11.054], [8.257, 10.079, 8.81], [5.277, 7.773, 5.742], [3.845, 8.242, 6.31], [9.301, 0.424, 6.709], [4.834, 8.354, 10.223], [4.896, 7.31, 9.021], [1.675, 0.043, 8.896], [8.517, 4.153, 8.398], [9.757, 8.275, 7.442], [2.667, 0.768, 7.859], [8.258, 10.142, 10.419], [7.052, 2.385, 11.145], [5.721, 2.4, 12.066], [6.628, 7.547, 6.596], [4.387, 5.977, 9.85], [3.1, 0.15, 11.776], [4.065, 2.199, 10.013], [7.244, 7.158, 13.077], [4.367, 3.67, 6.313], [5.607, 8.977, 11.476], [9.634, 9.63, 11.102], [9.945, 5.367, 11.62], [8.416, 4.971, 11.305], [0.516, 7.678, 12.124], [2.022, 5.938, 6.145], [6.277, 7.185, 8.163], [7.074, 9.189, 10.894], [3.202, 4.806, 6.179], [3.911, 0.792, 6.848], [8.727, 9.536, 7.36], [6.537, 2.649, 9.613], [3.847, 7.892, 7.914], [9.878, 8.792, 12.471], [3.892, 2.138, 5.89], [4.679, 3.568, 7.902], [0.535, 7.675, 8.248], [0.061, 2.708, 6.439], [8.073, 3.473, 11.752], [7.195, 4.681, 5.941], [7.486, 8.92, 6.528], [1.434, 8.998, 8.492], [0.747, 5.16, 5.428], [8.548, 8.045, 12.953], [3.81, 9.864, 6.068], [-0.006, 7.051, 9.637], [7.926, 1.054, 11.09], [5.916, 8.048, 12.786], [3.132, 1.69, 12.326], [7.202, 4.192, 7.479], [10.064, 4.243, 6.09], [7.337, 5.952, 12.008], [3.518, 5.68, 11.213], [5.148, 2.332, 8.831], [7.341, 6.294, 5.88], [0.371, 0.977, 8.695], [4.189, 2.646, 11.573], [2.321, 0.069, 10.362], [2.702, 7.331, 5.556], [9.688, 4.899, 7.541], [8.979, 2.593, 8.515], [5.714, 4.137, 5.463], [1.951, 5.824, 10.864], [3.82, 4.192, 11.73], [8.228, 5.01, 9.709], [9.943, 1.676, 7.563], [2.348, 9.666, 12.751], [5.21, 1.019, 7.844], [4.699, 10.256, 11.8], [10.338, 1.406, 25.115], [6.813, 6.135, 17.465], [10.409, 2.413, 21.274], [1.589, 3.799, 23.099], [3.341, 5.217, 23.581], [1.589, 2.554, 24.687], [8.594, 7.799, 24.69], [10.263, 0.939, 19.824], [6.841, 5.218, 23.58], [8.742, 3.698, 21.04], [8.538, 7.403, 19.423], [8.573, 8.744, 20.976], [10.239, 4.25, 16.678], [3.64, 1.135, 19.767], [1.08, 9.076, 16.501], [8.6, 9.048, 23.108], [6.871, 4.727, 21.404], [1.59, 6.327, 23.3], [10.342, 10.463, 23.593], [1.592, 9.048, 23.107], [1.584, 3.472, 20.944], [4.562, 6.163, 15.511], [10.345, 9.095, 25.07], [3.34, 9.097, 25.063], [8.59, 2.552, 24.685], [3.338, 3.849, 25.056], [8.36, 2.031, 20.073], [6.878, 6.183, 19.594], [10.339, 3.848, 25.061], [5.089, 1.078, 23.297], [5.236, 7.627, 19.213], [3.811, 8.601, 14.646], [3.488, 7.731, 21.203], [1.693, 1.717, 19.627], [5.168, 8.814, 20.995], [1.62, 9.166, 14.478], [5.092, 6.331, 23.292], [7.182, 6.564, 14.604], [6.838, 3.848, 25.051], [5.113, 5.061, 19.488], [3.338, 10.465, 23.59], [6.977, 0.753, 19.506], [3.345, 6.654, 25.109], [8.664, 10.078, 19.431], [8.592, 1.075, 23.301], [10.388, 4.948, 21.422], [10.252, 7.606, 21.26], [3.328, 10.241, 21.306], [3.34, 1.408, 25.112], [6.091, 3.804, 16.545], [1.588, 1.076, 23.302], [5.087, 3.805, 23.097], [6.84, 10.466, 23.589], [6.859, 10.161, 21.399], [6.842, 6.655, 25.108], [8.571, 4.89, 19.458], [8.596, 3.799, 23.099], [8.593, 6.328, 23.297], [1.554, 8.61, 21.062], [4.972, 3.792, 21.01], [5.088, 2.554, 24.681], [5.093, 7.801, 24.687], [10.341, 6.653, 25.113], [10.342, 5.214, 23.585], [1.915, 7.02, 14.557], [1.592, 7.8, 24.692], [3.22, 4.993, 21.326], [6.843, 9.097, 25.061], [1.613, 6.961, 19.822], [5.091, 9.053, 23.105], [6.838, 1.408, 25.11], [10.205, 6.217, 19.657], [4.251, 2.531, 18.221], [3.36, 2.526, 21.221], [10.667, 7.022, 17.785], [10.39, 10.148, 21.468], [5.143, 10.12, 19.341], [10.078, 1.957, 18.023], [3.794, 6.596, 12.549], [3.54, 6.412, 19.679], [1.315, 8.242, 17.908], [2.16, 0.526, 15.182], [3.014, 7.692, 17.831], [4.574, 8.946, 17.726], [2.954, 1.321, 16.39], [6.797, 7.55, 21.217], [3.25, 10.636, 17.664], [5.488, 2.412, 17.006], [0.966, 4.35, 19.122], [5.614, 2.022, 20.349], [5.921, 8.333, 16.367], [0.549, 3.311, 17.645], [1.998, 2.717, 16.741], [6.667, 1.267, 17.602], [3.56, 7.013, 14.274], [1.065, 9.475, 19.226], [6.18, 6.708, 16.036], [4.485, 1.706, 15.666]]}, "run_times": ["melt and quench of 2 cells with the learned potential PET-MAD, 64 runs (170 atoms): 3,135 to 6,532 s each on 4 vCPUs (AMD EPYC).", "r²SCAN relaxation, 127 runs (170 atoms): 95 to 1,466 s each on 16 vCPUs (AMD EPYC, Intel Xeon).", "HSE06 single point, 4 runs (170 atoms): 606 to 835 s each on 16 vCPUs (AMD EPYC)."]}